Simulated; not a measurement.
{"formula": "Sr2PtScO6", "space_group": "Fm-3m", "property": "plasma frequency and Fermi velocity", "method": {"name": "r²SCAN", "program": "The DFT code and BoltzTraP2 26.3.1", "known_error": "In our tests on 28 metals, its plasma frequencies missed the measured ones by 13% in the median and were mostly too high, most of all in the magnets Fe and FeSn, at 1.7 and 2.6 times the measured."}, "notes": ["BoltzTraP2 interpolated the bands from 145 irreducible k-points. The sums over the Fermi surface are at 300 K, without spin–orbit coupling. The plasma frequency is Drude's, unscreened. All electrons are taken to have one mean free path λ, which isn't calculated. Correlations that make electrons heavier are left out.", "These are the figures of the magnetic order that is given, and can change much with that order.", "The remaining notes are on the crystal's structure and ground state.", "Without a U, r²SCAN can turn an insulating oxide or halide with moments into a metal.", "The magnetic orders were compared without spin–orbit coupling, which is strong on Pt, and can change which is lowest.", "r²SCAN can give a metal moments that are too large, or that the real one lacks, and can choose the wrong order."], "caution": "The crystal's structure or ground state is in some doubt; see the notes after the results.", "values": {"plasma_frequency_eV": 2.14, "rms_fermi_velocity_1e5_m_per_s": 2.45, "resistivity_times_mean_free_path_1e-16_ohm_m2": 28.6, "spin_polarisation_of_current_percent": -92}, "structure": {"cell": {"a": 8.002}, "sites": [["Sr", "8c", 0.25, 0.25, 0.25], ["Pt", "4a", 0, 0, 0], ["Sc", "4b", 0.5, 0.5, 0.5], ["O", "24e", 0.2445, 0, 0]], "relaxed_in": "r²SCAN", "starting_structure": "a calculated one from the Alexandria database"}, "ground_state": {"method": "r²SCAN", "program": "dft", "energy_above_hull_meV_per_atom": 9, "magnetic_order": "ferromagnetic", "kind_of_order_is_decided_in_this_method": false}, "notes_on_the_results": {"notes": ["The mean plasma frequency is 0.42 eV for the majority spin and 2.10 eV for the minority spin, which add in squares. In these sums the two spins have 0.10 and 0.27 states per eV and atom, with root-mean-square velocities of 0.91 and 2.82 × 10⁵ m/s. With one relaxation time, the current's spin polarisation is 92%, in favour of the minority spin.", "The remaining notes are on the crystal's structure and ground state.", "The crystal lies 9 meV per atom above another structure of this formula, one built by analogy with a form of Sr₂ScIrO₆, in space group C2/m.", "The magnetic order is undecided, since the lowest states are too close to rank with confidence.", "Spin–orbit coupling takes the ground state's largest spin moment from 0.33 to 0.06 μB."]}, "run_times": {"this_property": ["r²SCAN single point with band energies (10 atoms, 9×9×9 k-mesh, bands at 29 k-points, spin-polarised): 19 s on 4 vCPUs (Intel Xeon).", "r²SCAN single point with band energies, 4 runs (10 atoms, 9×9×9 k-mesh, spin-polarised): from 10 s (bands at 145 k-points) to 28 s (bands at 320 k-points) on 16 vCPUs (AMD EPYC), summing to 64 s.", "BoltzTraP2, band interpolation and Boltzmann transport, 3 runs (10 atoms, 5 bands): from 4 s (29 irreducible k-points) to 4 s (145 irreducible k-points) on 4 vCPUs (AMD EPYC), summing to 12 s.", "Together these used 19 vCPU-minutes."]}}